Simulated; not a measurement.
{"formula": "La2Rh4GaGe3", "space_group": "P-4m2", "property": "Bader charges", "method": {"name": "r²SCAN, with Bader's analysis of the density", "program": "our DFT code", "known_error": "In our tests on over 100 crystals, our DFT code's and VASP's mean charges of an element differed by 0.01 e in the median, and by about 0.3 e at most, in perchlorates, where our DFT code's match a calculation with all the electrons."}, "notes": ["Sites are numbered by element in the order of the structure's list, and are given only where an element's atoms differ by 0.05 e or more.", "A Bader charge is not an oxidation state: in a salt it's usually smaller, and in an alloy it also counts how the atoms share the space.", "Our own script averages the atoms' charges, and gives any maximum of the density on a bond between two like atoms of a non-metal or metalloid to those atoms.", "Electrons between the atoms, as in an electride, count as an atom's unless the density has a maximum there."], "values": {"mean_charges_e": {"La": 1.6, "Rh": -0.85, "Ga": 0.27, "Ge": -0.03}, "charges_of_unlike_sites_e": {"Rh1": -0.64, "Rh2": -0.64, "Rh3": -1.05}, "mean_basin_volumes_Å3": {"La": 20.8, "Rh": 20.1, "Ga": 14.6, "Ge": 16.5}}, "structure": {"cell": {"a": 4.276, "c": 10.172}, "sites": [["La", "2g", 0, 0.5, 0.2537], ["Rh", "1a", 0, 0, 0], ["Rh", "1b", 0.5, 0.5, 0], ["Rh", "2g", 0, 0.5, 0.6299], ["Ga", "1c", 0.5, 0.5, 0.5], ["Ge", "1d", 0, 0, 0.5], ["Ge", "2g", 0, 0.5, 0.8731]], "relaxed_in": "r²SCAN", "starting_structure": "a calculated one from the Alexandria database"}, "ground_state": {"method": "r²SCAN", "program": "our DFT code", "energy_above_hull_meV_per_atom": 16, "magnetic_order": "none"}, "run_times": {"this_property": ["Our DFT code, r²SCAN single point with Bader charges (10 atoms, 486 k-points): 51 s on 4 vCPUs (AMD EPYC)."]}}